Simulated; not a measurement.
{"formula": "C13H13BrN2O5", "space_group": "P2_1", "property": "refractive index and optical absorption", "method": {"name": "r²SCAN+rVV10 by independent particles, moved to HSE06's gap, without excitons, local fields, phonons or spin–orbit coupling", "program": "dft", "known_error": "In our tests on three crystals of molecules or rare-gas atoms the refractive index was 6 to 9% too high, partly because their relaxed cells are denser than the measured ones."}, "notes": ["Local fields, which are strong in a molecule or a molecular ion, would lower the index most along its bonds, and can halve the birefringence, though they hardly changed a carbonate's.", "The onsets rest on HSE06's gap, which is too narrow in such crystals, and leave out excitons, which lower a real edge and so take back much of that error, or reverse it. In our two tests, that gap lay 0.3 and 0.4 eV above the measured edge of absorption.", "Coordinates of k are in the reciprocal axes of the conventional cell.", "The remaining notes are on the crystal's structure and ground state.", "In a crystal of molecules, the gap in r²SCAN+rVV10 was typically 35 to 45% narrower than by G₀W₀ in our tests."], "caution": "The crystal's structure or ground state is in some doubt; see the notes after the results.", "structure": {"cell": {"a": 5.346, "b": 17.015, "c": 7.327, "beta": 93.42}, "sites": [["C", "2a", 0.0029, 0, 0.2373], ["C", "2a", 0.0124, 0.447, 0.4375], ["C", "2a", 0.0543, 0.6604, 0.1236], ["C", "2a", 0.0364, 0.0959, 0.9752], ["C", "2a", 0.0261, 0.4239, 0.873], ["C", "2a", 0.082, 0.5719, 0.8697], ["C", "2a", 0.1156, 0.4968, 0.5811], ["C", "2a", 0.2604, 0.7028, 0.0727], ["C", "2a", 0.2868, 0.6152, 0.8188], ["C", "2a", 0.3131, 0.8572, 0.6491], ["C", "2a", 0.3161, 0.544, 0.5454], ["C", "2a", 0.378, 0.6794, 0.9182], ["C", "2a", 0.5086, 0.8111, 0.5549], ["H", "2a", 0.0472, 0.8737, 0.2052], ["H", "2a", 0.066, 0.9268, -0.0018], ["H", "2a", 0.1815, 0.8195, 0.7167], ["H", "2a", 0.1955, 0.0627, 0.9317], ["H", "2a", 0.2066, 0.0042, 0.2631], ["H", "2a", 0.3307, 0.753, 0.1504], ["H", "2a", 0.357, 0.5131, 0.2864], ["H", "2a", 0.3966, 0.8977, 0.7509], ["H", "2a", 0.4239, 0.7624, 0.4765], ["H", "2a", 0.3519, 0.2879, 0.3445], ["H", "2a", 0.3942, 0.3492, 0.5375], ["H", "2a", 0.4438, 0.0894, 0.6294], ["H", "2a", 0.5409, 0.7106, 0.8759], ["O", "2a", 0.0834, 0.4426, 0.2804], ["O", "2a", 0.1785, 0.9026, 0.5087], ["O", "2a", 0.4163, 0.5965, 0.6674], ["O", "2a", 0.3283, 0.3344, 0.9769], ["O", "2a", 0.4529, 0.4533, 0.9338], ["N", "2a", 0.2902, 0.4025, 0.9309], ["N", "2a", 0.4389, 0.5443, 0.3919], ["Br", "2a", 0.0998, 0.1922, 0.6607]], "relaxed_in": "r²SCAN+rVV10", "starting_structure": "a measured one from the Crystallography Open Database"}, "values": {"refractive_index_at_long_wavelengths": 1.73, "electronic_permittivity": 3.0, "refractive_index_at_589_nm": 1.77, "refractive_index_at_589_nm_by_polarisation": {"at 44° from a": 1.68, "along b": 1.78, "at 40° from c": 1.86}, "birefringence_at_long_wavelengths": 0.167, "birefringence_at_589_nm": 0.181, "abbe_number": 26, "onset_of_direct_absorption_at_1_per_μm_eV": 3.39, "onset_above_band_gap_eV": 0.03, "onset_of_direct_absorption_at_10_per_μm_eV": 4.82, "direct_absorption_at_589_nm_per_μm": 0, "efficiency_of_an_ideal_solar_cell_0.5_μm_thick_by_direct_absorption_percent": 0.6}, "ground_state": {"method": "r²SCAN+rVV10", "program": "dft", "energy_above_hull_meV_per_atom": 341, "magnetic_order": "none"}, "notes_on_the_results": {"notes": ["Every transition is moved up by 1.05 eV, which makes the least direct gap 3.39 eV, as in HSE06. The band gap in HSE06 is 3.35 eV, and without phonons nothing is absorbed between the two.", "The transition across r²SCAN+rVV10's least direct gap, at a point near k = (0.29, 0, 0.06), is weak: its Kane energy 2|p|²/m is 0.02 eV, as a mean over polarisations. Several states lie at each end, and the Kane energy is summed over those at one end. The first transition at that point whose mean Kane energy is 1 eV or more lies 2.14 eV higher.", "Up to 10 eV, the mean ε₂, smoothed by 0.1 eV, has 5 peaks, of which the lowest in energy and the most prominent are 1.5 at 4.9 eV, 3.7 at 5.6 eV, 4.4 at 6.3 eV and 1.7 at 8.1 eV.", "The remaining notes are on the crystal's structure and ground state.", "The crystal's relaxation moved far from the starting structure.", "Its volume ends 7% smaller than in the measured structure from which it began. The calculation leaves out thermal and zero-point expansion."]}, "run_times": {"this_property": ["HSE06 single point with band energies (68 atoms, 18 k-points, bands at 7 k-points): 48 s on 32 vCPUs (Intel Xeon).", "r²SCAN+rVV10 single point with independent-particle optics (68 atoms, 24 k-points, 12-point k-mesh for the optics, 274 bands, k·p interpolation between the k-points): 41 s on 16 vCPUs (AMD EPYC).", "r²SCAN+rVV10 single point with independent-particle optics (68 atoms, 24 k-points, 1 k-point for the optics, 88 empty bands): 40 s on 16 vCPUs (AMD EPYC).", "Together these used 47 vCPU-minutes."]}}